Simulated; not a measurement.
{"formula": "WN2", "space_group": "Fd-3m", "property": "point defect", "of": {"defect": "Nb on W's site"}, "method": {"name": "r²SCAN supercell at one k-point, searched from several starting structures in PBEsol, relaxed in VASP, given its energies by single points in our DFT code, corrected for its size, and set against HSE06's band edges", "program": "VASP 6.6.1 for the supercells' structures, with our DFT code for their energies, our DFT code for the band edges and the permittivity, and pydefect 0.10.1 for the correction", "known_error": "Twenty-four acceptors' levels were 0.26 eV from measured ones on average, and mostly too deep; formation energies were 0.5 eV off for Schottky and Frenkel pairs, nearly all in halides, and a like calculation of neutral oxygen vacancies was 0.8 eV off. All those tests but the oxygen vacancies' had VASP's energies for the supercells, and not our DFT code's. The cells weren't relaxed again in our DFT code, which would usually change the energies only slightly."}, "notes": ["Charges from +1 to −1 were calculated, in a supercell of 48 atoms whose images lie 12.0 Å apart. There, at one mean-value k-point, away from Γ, VASP relaxed nine defect structures with PBEsol, and then, with r²SCAN, the best at each charge that the defect held. A relaxation stops, often at its first step in the second functional, once it is predicted to gain under 4 meV more in the first or 8 meV in the second, and that gain is counted. One that runs out of steps may have up to 50 meV left. The size correction (after Kumagai and Oba) uses a static permittivity of 24.", "Where Nb has a partly filled d or f shell, its levels are less sure, since r²SCAN misplaces such a shell."], "caution": "Some of these results are doubtful; see the notes after them.", "structure": {"origin_choice": 2, "cell": {"a": 8.504}, "sites": [["W", "8a", 0.125, 0.125, 0.125], ["N", "16c", 0, 0, 0]], "relaxed_in": "r²SCAN", "starting_structure": "a calculated one from the Materials Project"}, "values": {"host_band_gap_eV": 1.38, "stable_charges": [0, -1], "transition_levels": [{"charges": "0/-1", "above_valence_band_eV": 0.39, "below_conduction_band_eV": 0.99}], "formation_energy_with_fermi_level_at_valence_band_top_eV": {"+1": 2.49, "0": 1.91, "-1": 2.3}, "formation_energy_with_fermi_level_in_mid_gap_eV": 1.61, "growth_for_these_energies": {"chemical_potentials_from_elements_at_0_K_eV": {"Nb": -2.87, "W": -1.4}, "in_equilibrium_with": ["the phases into which the crystal would decompose, in its place", "solid W₂N₃ from the Materials Project", "solid Nb₃N₅ from the Materials Project"]}, "unpaired_electrons": {"0": 1, "-1": 0}}, "ground_state": {"method": "r²SCAN", "program": "our DFT code", "energy_above_hull_meV_per_atom": 166, "magnetic_order": "none"}, "notes_on_the_results": {"notes": ["Aligned by the mean electrostatic potential, HSE06's valence-band top lies 0.37 eV below r²SCAN's, and its conduction-band bottom 0.14 eV above r²SCAN's, whose gap is 0.87 eV with the supercell's settings. These values leave out spin–orbit coupling, which narrows the ground state's gap by 0.05 eV. Unless it is said below, a deep level stays put while those edges move, so its depth changes by that edge's shift.", "The formation energies and levels are from single points in our DFT code with r²SCAN, at the same k-point, on the structures that VASP relaxed: the perfect cell's and the defect's at charges of +1, 0 and −1. The elements' energies are our DFT code's too, as the chemical potentials are. The structures, the spins, the orbitals that decide which states count and the relaxation that follows a capture are VASP's. So are r²SCAN's own gap and band edges above.", "At a charge of −1, it has 4 N at 1.92 Å, where W had 4 N at 1.84 Å. At a charge of 0, with one unpaired electron and 53% of the atoms' spin on four N, it has 4 N at 1.90 to 1.94 Å, where W had 4 N at 1.84 Å.", "By these energies the crystal can't form from N₂ at 1000 K and 1 bar (−1.03 eV for N), so, of the growths that its competing phases allow, the one that needs the least of that gas is taken, whether or not it is the best. These energies put the crystal 163 meV per atom above its competing phases of other formulas, so it is taken as level with them, which narrows the chemical potentials' range or fixes them.", "The following capture's numbers are only for information, and aren't settled, since its level may in truth be shallow. At a charge of 0 the defect can capture an electron from the conduction-band bottom, which frees 0.99 eV. The atoms then move, by 3.7 amu^½ Å in mass-weighted distance, and give 0.23 eV to phonons, so the emission peaks at 0.76 eV. Of that relaxation, 0.12 eV is the correction for the cell's size, mostly for the ions' polarisation beyond it. The motion and its forces are only those within the cell. By the forces that set off that motion, the phonons' mean energy is 71 meV, and so the Huang–Rhys factor is 3.2. That makes the band 0.30 eV wide at half its height in the cold, and 0.32 eV at 300 K. The two states' parabolas cross 0.64 eV up, which is the classical barrier to capture without light. Any error in HSE06's gap passes into these energies.", "No growth is in equilibrium with so unstable a crystal. Its own atoms' chemical potentials are on average 0.16 eV higher than those that are used, and one element's may be many times that, which would shift the formation energies, but not the levels.", "At a charge of +1, where it isn't stable, the last carriers may be the band's own, which only so small a cell holds near the defect. The depth of the level (0/−1) is nearly all the valence-band top's move to HSE06's and the size correction, so it may in truth be shallow. Only the nearest neighbours are listed, so longer bonds may be left out.", "The remaining notes are on the crystal's structure and ground state.", "The crystal's relaxation moved far from the starting structure.", "The crystal's relaxation began in space group I-42d with 6 atoms in the primitive cell, and ended within 0.03 Å of the higher symmetry of space group Fd-3m.", "Another structure of this formula, one from the Materials Project in space group P6_3/mmc, lies 59 meV per atom below the crystal.", "At its size, the gap in r²SCAN is typically 20 to 40% too narrow, by our tests, and can be under half the real one."]}, "run_times": {"this_property": ["Our DFT code, r²SCAN single point (6 atoms, 6×6×6 k-mesh): 8 s on 4 vCPUs (AMD EPYC).", "Our DFT code, HSE06 single point with band energies (6 atoms, 5×5×5 k-mesh, bands at 1 k-point): 33 s on 16 vCPUs (AMD EPYC).", "Our DFT code, HSE06 single point (6 atoms, 5×5×5 k-mesh): 28 s on 16 vCPUs (AMD EPYC).", "Our DFT code, r²SCAN single point with band energies (6 atoms, 5×5×5 k-mesh, bands at 4 k-points): 5 s on 4 vCPUs (AMD EPYC).", "Our DFT code, r²SCAN DFPT Γ-point phonons, permittivity and Born charges with their ground state (6 atoms, 5×5×5 k-mesh, 8×8×8 k-mesh for the density and further k-points of its own for the field's response): 36 s on 16 vCPUs (AMD EPYC).", "pydefect, finite-size charge corrections, 13 runs: 2 to 3 s each on 4 vCPUs, summing to 33 s.", "Our DFT code, r²SCAN single point, 4 runs (48 atoms, 1 k-point): from 40 s (charged cell) to 77 s (spin-polarised) on 4 vCPUs (Intel Xeon), summing to 3.4 min.", "Its runs, timed or not, include those on the perfect crystal, and any on an element, but not those behind its hull of competing phases."]}}